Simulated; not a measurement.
{"film": "Rh", "face": "Rh(111)", "precursor": "Rh(acac)3", "co_reactants": ["Si2H6"], "abbreviations": {"Hacac": "acetylacetone (enol), C5H8O2", "acac": "acetylacetonate, C5H7O2"}, "about": "A calculated cycle of thermal atomic layer deposition (ALD), in growth on one face of the film itself, so it says nothing of nucleation on another material. Its values are calculated, and use a measurement only where they say so. The precursor and the process may never have been tried, and volatility wasn't calculated. * marks an adsorbed species, (g) a gas and (s) a solid. Formulas show which atoms are joined, and no multiple bonds.", "caveat": "In rev-vdW-DF2's tests of this slab with Cl, CO and an adatom, a finer k-mesh than the energies' moved an energy of adsorption by up to 0.01 eV (0.6%), a wider cell (where the site was the same) by 0.04 eV (2.1%), and more held layers by 0.06 eV (3.0%), where the percentages are of those energies' mean size. The clean slab has no moment in rev-vdW-DF2, but r²SCAN+rVV10 has a magnetic state that is 3 meV an atom lower, which isn't used.", "series": ["Thermal ALD on Rh(111) with Si2H6, in which the metal's precursor changes", "Thermal ALD on Rh(111) from Rh(acac)3, in which the co-reactant changes", "Thermal ALD from Rh(acac)3 and Si2H6, in which the film or its face changes"], "conditions": "Rh(acac)3 at 10 Pa for 2 s, then Si2H6 at 100 Pa for 10 s, each followed by 5 s in vacuum.", "method": {"slab": "The slab was cut from the crystal at rev-vdW-DF2's lattice (a = 3.811 Å), and is 6.6 Å thick, with its lowest 50% of atoms held.", "dft": "Plane-wave PAW DFT in our DFT code. Each adsorbed fragment and each step was calculated alone on a slab about 11 to 14 Å wide. Learned potentials proposed poses and paths, and rev-vdW-DF2 gave the structures and the adsorbates' harmonic vibrations. r²SCAN+rVV10, optB88-vdW and RPBE are single points on those. optB88-vdW is close kin to rev-vdW-DF2, so their agreement shows little. RPBE has no dispersion, and can leave a molecule unbound on those structures, which acts as a false barrier to its landing, so its kinetics means little for bulky precursors. r²SCAN+rVV10 would make this slab a magnet, so for states with a moment it ran without spin, and rev-vdW-DF2's change with spin was added. ", "network": "The steps were listed by rule: the loss of each ligand, the scissions of small fragments, chosen transfers of H and of ligands, and the ways to volatile products. A step outside that list may be faster. A metal complex or silane that any of our cycles doses is taken only in the pose in which it lands, even where a step makes it on the face. Some have a form that is lower by 0.2 to about 2 eV, so such a step can be far too slow. A larger ligand breaks down only by the one or two routes that a rough search with the learned potential PET-MAD found easiest, and takes H in one order. That choice matters: for one Ru precursor, adding other cycles' carbon fragments cut the growth 7 to 600 times, and the precursor's own deposition thousands of times.", "rates": "Harmonic transition-state theory, on the adsorbates' own modes less a saddle's lowest, with those under 50 cm⁻¹ raised to that, and ideal gases with their full entropy. There's no tunnelling, and equivalent paths count once. Diffusion and a molecule's landing in its adsorbed state are assumed to have no barrier. An atom joins or leaves a solid, with no barrier, as a bare adatom. On a flat face a lone one usually lies well above the solid, so the last ligand may leave more easily at a real step or island. A metal atom can also do so with one of the face's O, as at a kink, and in a further run with one halogen. Either can give etching, which may or may not be real. Where DFT's layers of a compound film's own elements, or of Al or Zn, gather into islands, atoms also pass straight between those and the solids, which can speed etching as well as growth, though a step's values are a lone adatom's. Other atoms first have to leave theirs.", "simulation": "Our own mean-field rate equations, with 15 sites a nm² and nothing fitted to measurements, ran from the clean face for up to 100 cycles. Residues can go on building up for thousands, so even a growth that isn't marked as still changing may later fall, or stop. By-products never return, one with a metal, Si or B but no C or H leaves no faster than its vapour pressure in that functional allows (where it isn't also a reactant, and the calculated solids and 100 Pa of O2 can make it up; RPBE's is often many powers of ten above the others', and can give false etching), and the face keeps its structure. In a cycle, residues stay on top and block the face, and a solid that their chemical potentials favour is only noted. The precursor was also run by itself, on the steps that all its cycles on this face share, and once more with its metal's carbides, nitrides, oxides and phosphides free to grow and one atomic layer of the film within reach. Any carbon of its own can also become graphite, with no barrier, in a third such run, and in no other. In those three its own O, and its N except on a nitride, are crowded as its other fragments are. No other solid has a surface of its own, so the model can miss the growth of an oxide that ends a real window. The cycles ended sooner only where they repeated exactly, or were very slow to integrate. Any others are marked as still changing if their deposit varied by over 5% plus 0.005 atoms a nm² in the last 30, unless they swing. A swing's mean can depend on the time steps. Si or B that nothing takes up stays adsorbed, so its dose limits itself by assumption. Bare foreign adatoms that are under 1e-20 a site name no solid, unless the face also holds islands of them, or bare carbon chains.", "crowding": "A fragment's binding weakens as in DFT's layers of it, or of one with the same two or more atoms other than H, and steeply beyond the densest, which a small cell can make too sharp for a large ligand. Any other, and NH3, is raised by the layer's spreading pressure times its van der Waals footprint, and if it's volatile by at most its binding. Any attraction in DFT's layers is left out, unless single atoms gather into islands. A gas with a calculated vapour pressure counts as volatile above 1e-4 Pa, a sharp switch that can itself start or stop the growth. Only this cycle's own layers lend their curves, so another cycle on this face may crowd the same fragment differently. A molecule that may lie on top of the layer takes almost no room, so one that evaporates slowly can pile up past a layer. A metal complex's saddle is raised as its reactants are, and any other by the mean of its two sides. There are no hydrogen bonds between unlike species, so NH3 and H2O are hindered too much. In 5678 of our rev-vdW-DF2 calculations of a fragment or a saddle in a layer of another, made after this rule was chosen, the mean rise was 0.52 eV, and 0.80 eV by this rule, whose mean error was 0.50 eV (77% of the rises' mean size). 40% of those layers were of O, CO, Cl or F, and 75% on pure metals. A full layer can jam, since a step's products need their whole size in it, which can give a false lack of growth. Growth can be very sensitive to those sizes: making one residue 7% smaller cut one cycle's a hundredfold, and giving fragments that differ only in H their own sizes, in place of one, moved some onsets by over 200 K, in several functionals alike. The model also assumes that H crowds only H, that bare metal atoms crowd only each other, that a co-reactant's own O, N, halogen, Si, B, Al or Zn species crowd only each other (but for O beside a halide or oxide precursor), and that all the rest crowd each other. In DFT's layers those groups do crowd each other. The assumption stands in for a real layer's defects and for reactions on top of it, so the groups' amounts can add up to more than a real face holds. One further run has a single group. Where a layer was calculated in two cells, and its lone fragment binds more strongly in the wider one than in the narrower, that gain is left out, as is any smaller repulsion."}, "checks_against_measurements": ["This model missed our pass mark against published processes (70% of each outcome right, and temperatures within 50 K, better than guessing their median and 75% in order). So did an earlier version, whose cases guided its changes. It ran at its own doses, on flat faces, and is fitted to no case, but wasn't built blind to any. Growth counted, self-limited or not, at any temperature that the paper tried, unless one foreign solid stayed favoured. The figures are rev-vdW-DF2's. Its new cases are too few for a pass. Of 6 processes that grew the metal, it grew it in 3, but all of those are just old cases with one more dose. In 6 that grew an oxide or a nitride, it grew no metal, but nothing else either. For 7 precursors, its temperatures of decomposition were a mean 219 K from the published ones (42% of the absolute temperature; +162 K with its sign), or 120 K (23%; +40 K) if their carbon can become graphite, against 85 K for guessing their median. Many of the published ones are only upper bounds, and one is disputed. On the old cases, which are no test of the changes, it grew the metal in 19 of the 24 that did (RPBE in 4, and rev-vdW-DF2 in 2 if every adsorbate crowds every other), and wrongly in 3 of the 11 that didn't. It was off by 78 K (16%; +58 K) in 18 lowest reported temperatures of growth, against 47 K for guessing, and by 267 K (50%; +255 K) in 8 of decomposition, or 126 K (24%; +37 K) with graphite, against 86 K. Temperatures outside 50 to 650 °C count as those ends, and without graphite 9 of the 15 precursors didn't decompose below 650 °C. Most of the processes that grew the metal burn the ligands of Ru, Rh or Ir, and none confirms the model's growth from a chloride, or of a silicide or an aluminide.", "Against the tabulated enthalpies of 26 whole reactions of 12 precursors (halides, carbonyls and RuO₄), for each molecule of precursor, the mean absolute error was 1.57 eV (47% of the mean size) in rev-vdW-DF2, 1.59 (47%) in r²SCAN+rVV10, 1.94 (57%) in optB88-vdW and 1.76 (52%) in RPBE. Every one was too far uphill in every method, so the methods' spread doesn't show this error. VASP repeated three of them in all but RPBE, and was a further 0.05 to 0.36 eV uphill (2% to 13% of the error). In rev-vdW-DF2, 93 differences between them of over 0.3 eV (5.1 on average) were 15% off, and 95% had the right sign. So rev-vdW-DF2 missed our pass mark (0.5 eV and 15%). For 3 that burn two precursors' ligands, the mean absolute error was 5.53 eV (8.9% of the mean size) in rev-vdW-DF2, 4.46 (7.1%) in r²SCAN+rVV10, 5.67 (9.1%) in optB88-vdW and 4.88 (7.8%) in RPBE. So rev-vdW-DF2 missed our pass mark (the same).", "Against 15 barriers of small molecules on Ru, Rh, Ir and NiAl, derived from measurements (three are those of functionals that match molecular beams, one of them RPBE), the mean absolute error was 0.41 eV (46% of the mean size) in rev-vdW-DF2, 0.50 (55%) in r²SCAN+rVV10, 0.35 (39%) in optB88-vdW and 0.16 (18%) in RPBE. On average rev-vdW-DF2 put the 7 from the gas 0.56 eV (77%) too low, the 5 splittings on the surface 0.29 eV (31%) too low and the 3 recombinations 0.28 eV (22%) too high. In rev-vdW-DF2, 29 differences between them of over 0.2 eV (0.87 on average) were 58% off, and 86% had the right sign. So rev-vdW-DF2 missed our pass mark (0.2 eV and 25%, with differences under 50% off and 85% right in sign). RPBE met it. Trends between faces are barely tested. No measured case had a halogen, a precursor or a large ligand, or was on Mo or a silicide.", "Against 9 binding energies of H, O and small molecules on Ru, Rh and Ir, derived from measurements, the mean absolute error was 0.33 eV (29% of the mean size) in rev-vdW-DF2, 0.49 (43%) in r²SCAN+rVV10, 0.33 (29%) in optB88-vdW and 0.29 (25%) in RPBE. In rev-vdW-DF2, all of them were too strong. RPBE's error is mostly that of NH₃ and two alkanes, which it binds too weakly or not at all. In rev-vdW-DF2, 7 differences between them of over 0.2 eV (0.61 on average) were 25% off, and 100% had the right sign. So rev-vdW-DF2 missed our pass mark (0.2 eV and 25%, with differences under 50% off and 85% right in sign). Trends between faces are barely tested. No measured case had a halogen, a precursor or a large ligand, or was on Mo or a compound."], "this_network": {"fragments": 65, "steps": {"with a saddle": 82, "with no saddle on their lowest proposed path": 3, "with an estimated top": 5, "dropped, since a fragment of theirs falls apart by itself": 4}, "layers": 13}, "how_steps_are_given": "Each functional's list is the reaction energy and the barrier (electronic, in eV), and log10 of the rate constant per second at 200, 300 and 400 °C. All are for the bare face, and count from reactants that lie apart, so crowding changes them. A rate is the constant times each reactant's coverage, and a landing's is for one site at its dose's pressure. The bonds and the prefactor are rev-vdW-DF2's, and the prefactor goes with the electronic barrier at 300 °C. The lists of fastest steps rank only scissions, chosen transfers and desorption, and not additions or most other reverse steps, which may be faster.", "cycle": {"simulation": "rev-vdW-DF2's at 400 °C", "outcome": "no growth of Rh, with solid Si favoured", "route": "A closed route for one unit of film, which doesn't run at any useful rate. It's pieced together from the commonest steps in any of that simulation's cycles, with a preference for taking up a co-reactant and for ordinary by-products.", "net": {"reaction": "Rh(acac)3(g) + 3/2 Si2H6(g) → Rh(s) + 3 SiH3OC(CH3)(CHC(CH3)(O))(g)", "electronic energy, and free energy at 200, 300 and 400 °C with each gas at 1 bar, in eV": {"rev-vdW-DF2": [-1.44, -2.0, -2.12, -2.23], "r²SCAN+rVV10": [-1.33, -1.88, -2.0, -2.12], "optB88-vdW": [-1.33, -1.89, -2.01, -2.12], "RPBE": [-1.21, -1.77, -1.89, -2.0]}, "agreement": "The functionals agree on the sign at 300 °C, where they differ by up to 0.23 eV, or 11% of its mean size.", "by_other_methods": {"about": "Enthalpy at 298 K, partly from measurement. The gases and the solid's free atoms are in each method, in Gaussians, with rev-vdW-DF2's vibrations. The atoms condense by their elements' measured enthalpies of sublimation (CRC Handbook, 2000), and a compound forms from its elements in rev-vdW-DF2. It has no spin–orbit coupling, whose lowering of a heavy atom would put deposition further downhill. No rate or simulation uses it. Against the tabulated enthalpies of 12 reductions of gaseous halides and oxides by H₂, the mean absolute error was 0.46 eV (20% of the mean size) in ωB97M-V, 0.55 (23%) in ωB97M(2) and 0.35 (15%) in CCSD(T). So ωB97M-V missed our pass mark (0.5 eV and 15%). On the 26 reactions by which the slabs' methods were checked, the mean absolute error was 0.72 eV (21% of the mean size) in ωB97M-V, 0.85 (25%) in ωB97M(2) and 0.32 (9.4%) in CCSD(T). On the 3 that burn ligands, the mean absolute error was 1.68 eV (2.7% of the mean size) in ωB97M-V, 1.68 (2.7%) in ωB97M(2) and 0.32 (2.1%) in CCSD(T) (on the 1 that gave a value). No scored case had Rh or Ir.", "enthalpy_at_25_°C_eV": {"ωB97M-V": -2.33, "ωB97M(2)": -1.72}}}, "doses": [{"dose": "Rh(acac)3", "sum": "Rh(acac)3(g) + 9 CH* + 3 Si* → Rh(s) + 3 SiH3OC(CH3)(CHC(CH3)(O))(g) + 9 C*", "steps": [{"step": "Rh(acac)3(g) → Rh(acac)3*", "rev-vdW-DF2": [-2.44, 0.0, 3.6, 3.6, 3.5], "r²SCAN+rVV10": [-3.27, 0.0, 3.6, 3.6, 3.5], "optB88-vdW": [-2.52, 0.0, 3.6, 3.6, 3.5], "RPBE": [1.55, 1.55, -21.9, -19.1, -17.1]}, {"step": "Rh(acac)3* → Rh(acac)2* + acac*", "note": "Its top isn't a converged saddle, but is held where a learned potential's was.", "rev-vdW-DF2": [-1.3, 0.82, 5.0, 6.5, 7.5], "r²SCAN+rVV10": [-1.54, 0.94, 3.7, 5.4, 6.6], "optB88-vdW": [-1.12, 0.77, 5.5, 6.9, 7.9], "RPBE": [-0.33, 0.83, 4.8, 6.4, 7.4], "log10_prefactor": 13.7}, {"step": "Rh(acac)2* → Rh(acac)* + acac*", "note": "Its top is the highest of several saddles.", "rev-vdW-DF2": [0.8, 1.12, 2.2, 4.3, 5.8], "r²SCAN+rVV10": [0.98, 1.29, 0.4, 2.9, 4.6], "optB88-vdW": [0.78, 1.1, 2.5, 4.5, 6.0], "RPBE": [0.25, 0.79, 5.8, 7.3, 8.3], "bonds_at_the_saddle": "Rh–O 2.73 Å", "log10_prefactor": 14.2}, {"step": "Rh(acac)* → Rh* + acac*", "rev-vdW-DF2": [0.14, 6.4, 7.4, 8.1], "r²SCAN+rVV10": [0.08, 0.44, 7.6, 8.4, 8.9], "optB88-vdW": [0.23, 0.59, 6.0, 7.1, 7.8], "RPBE": [0.51, 0.86, 3.1, 4.7, 5.8], "bonds_at_the_saddle": "Rh–O 2.63 Å", "log10_prefactor": 12.3}, {"step": "CH* → C* + H*", "times": "9", "rev-vdW-DF2": [0.28, 1.03, 3.5, 5.2, 6.4], "r²SCAN+rVV10": [0.17, 0.98, 3.9, 5.6, 6.8], "optB88-vdW": [0.35, 1.09, 2.8, 4.6, 5.9], "RPBE": [0.37, 1.1, 2.7, 4.5, 5.9], "bonds_at_the_saddle": "C–H 1.61 Å", "log10_prefactor": 14.2}, {"step": "acac* + Si* + 3 H* → SiH3OC(CH3)(CHC(CH3)(O))*", "times": "3", "note": "Its lowest proposed path had no saddle. Any further barrier is the height of a pose on that path over the lowest one. In DFT further bonds parted beyond its top. No minimum was found for SiH3*, whose pieces stand for it.", "rev-vdW-DF2": [2.23, 3.17, -20.1, -13.7, -9.2], "r²SCAN+rVV10": [2.54, 3.72, -25.9, -18.5, -13.3], "optB88-vdW": [1.9, 2.72, -15.2, -9.7, -5.8], "RPBE": [1.93, 1.93, -7.8, -3.8, -1.0], "log10_prefactor": 14.2}, {"step": "SiH3OC(CH3)(CHC(CH3)(O))* → SiH3OC(CH3)(CHC(CH3)(O))(g)", "times": "3", "rev-vdW-DF2": [1.84, 1.84, -0.8, 2.6, 4.9], "r²SCAN+rVV10": [2.32, 2.32, -6.0, -1.7, 1.3], "optB88-vdW": [1.84, 1.84, -0.8, 2.6, 4.9], "RPBE": [-0.31, 0.0, 13.0, 13.1, 13.1], "log10_prefactor": 18.7}, {"step": "Rh* → Rh(s)", "reaction_energy_eV": {"rev-vdW-DF2": -1.55, "r²SCAN+rVV10": -1.62, "optB88-vdW": -1.47, "RPBE": -1.36}}]}, {"dose": "Si2H6", "sum": "3/2 Si2H6(g) + 9 C* → 9 CH* + 3 Si*", "steps": [{"step": "Si2H6(g) → 2 SiH* + 4 H*", "times": "3/2", "note": "No minimum was found for Si2H6*, whose pieces stand for it.", "rev-vdW-DF2": [-5.88, 0.0, 5.0, 5.0, 4.9], "r²SCAN+rVV10": [-6.68, 0.0, 5.0, 5.0, 4.9], "optB88-vdW": [-5.43, 0.0, 5.0, 5.0, 4.9], "RPBE": [-4.41, 0.0, 5.0, 5.0, 4.9]}, {"step": "SiH* → Si* + H*", "times": "3", "rev-vdW-DF2": [-0.16, 0.56, 7.4, 8.4, 9.1], "r²SCAN+rVV10": [-0.17, 0.59, 7.1, 8.2, 8.9], "optB88-vdW": [-0.1, 0.58, 7.2, 8.2, 9.0], "RPBE": [-0.03, 0.62, 6.8, 7.9, 8.7], "bonds_at_the_saddle": "Si–H 1.55 Å", "log10_prefactor": 13.3}, {"step": "C* + H* → CH*", "times": "9", "rev-vdW-DF2": [-0.28, 0.74, 5.5, 6.9, 7.8], "r²SCAN+rVV10": [-0.17, 0.82, 4.7, 6.2, 7.3], "optB88-vdW": [-0.35, 0.74, 5.5, 6.9, 7.9], "RPBE": [-0.37, 0.73, 5.6, 7.0, 8.0], "bonds_at_the_saddle": "C–H 1.61 Å", "log10_prefactor": 13.4}]}]}, "competing_reactions": {"fastest_steps_of_each_reactant_and_ligand": {"Rh(acac)3*": [{"step": "Rh(acac)3* → Rh(CH3C(O)CHC(CH2)O)(acac)2* + H*", "rev-vdW-DF2": [-1.2, 0.39, 10.1, 10.6, 10.9], "r²SCAN+rVV10": [-1.55, 0.33, 10.7, 11.1, 11.4], "optB88-vdW": [-1.04, 0.5, 8.9, 9.6, 10.1], "RPBE": [0.23, 0.5, 8.9, 9.6, 10.1], "bonds_at_the_saddle": "C–H 1.39 Å", "log10_prefactor": 14.0}, {"step": "Rh(acac)3* → Rh(acac)2* + acac*", "values": "as above"}, {"step": "Rh(acac)3* → Rh(acac)3(g)", "rev-vdW-DF2": [2.44, 2.44, -4.0, 0.6, 3.9], "r²SCAN+rVV10": [3.27, 3.27, -12.9, -6.7, -2.4], "optB88-vdW": [2.52, 2.52, -4.8, 0.0, 3.3], "RPBE": [-1.55, 0.0, 13.0, 13.1, 13.1], "log10_prefactor": 22.1}], "acac*": [{"step": "acac* → CH3C(O)CHC(CH2)O* + H*", "rev-vdW-DF2": [-0.29, 0.39, 10.5, 11.1, 11.4], "r²SCAN+rVV10": [-0.41, 0.32, 11.2, 11.6, 11.9], "optB88-vdW": [-0.25, 0.46, 9.8, 10.4, 10.9], "RPBE": [-0.26, 0.43, 10.1, 10.7, 11.2], "bonds_at_the_saddle": "C–H 1.42 Å", "log10_prefactor": 14.5}]}, "the_precursor_alone": {"about": "One dose and purge of the precursor on the clean face at 400 °C, in rev-vdW-DF2's simulation.", "gases_given_off_less_taken_up_per_nm2": {"H2(g)": 6.1, "CO(g)": 3.5, "Rh(acac)3(g)": -0.58}, "left_on_each_nm2": {"C*": 4.0, "C2*": 0.59}, "one_of_its_routes": "Rh(acac)3(g) → Rh(s) + 6 CO(g) + 21/2 H2(g) + 9 C*", "steps": [{"step": "Rh(acac)3(g) → Rh(acac)3*", "values": "as above"}, {"step": "Rh(acac)3* → Rh(CH3C(O)CHC(CH2)O)(acac)2* + H*", "values": "as above"}, {"step": "Rh(CH3C(O)CHC(CH2)O)(acac)2* → Rh(acac)2* + CH3C(O)CHC(CH2)O*", "rev-vdW-DF2": [-0.39, 0.96, 4.5, 6.2, 7.5], "r²SCAN+rVV10": [-0.4, 1.09, 3.1, 5.1, 6.5], "optB88-vdW": [-0.33, 0.92, 5.0, 6.6, 7.8], "RPBE": [-0.82, 0.56, 8.7, 9.8, 10.5], "bonds_at_the_saddle": "Rh–O 2.72 Å", "log10_prefactor": 14.7}, {"step": "Rh(acac)2* → Rh(CH3C(O)CHC(CH2)O)(acac)* + H*", "rev-vdW-DF2": [-0.42, 0.42, 10.5, 11.1, 11.5], "r²SCAN+rVV10": [-0.53, 0.39, 10.7, 11.3, 11.7], "optB88-vdW": [-0.36, 0.47, 9.9, 10.6, 11.1], "RPBE": [-0.28, 0.41, 10.6, 11.2, 11.6], "bonds_at_the_saddle": "C–H 1.41 Å", "log10_prefactor": 14.8}, {"step": "Rh(CH3C(O)CHC(CH2)O)(acac)* → Rh(acac)* + CH3C(O)CHC(CH2)O*", "note": "Its top is the highest of several saddles.", "rev-vdW-DF2": [0.93, 1.29, 0.2, 2.7, 4.3], "r²SCAN+rVV10": [1.1, 1.36, -0.5, 2.1, 3.8], "optB88-vdW": [0.89, 1.26, 0.6, 2.9, 4.6], "RPBE": [0.27, 1.07, 2.7, 4.7, 6.0], "bonds_at_the_saddle": "Rh–O 2.47 Å", "log10_prefactor": 14.0}, {"step": "Rh(acac)* → Rh(CH3C(O)CHC(CH2)O)* + H*", "rev-vdW-DF2": [-0.53, 0.35, 9.9, 10.3, 10.6], "r²SCAN+rVV10": [-0.7, 0.29, 10.5, 10.8, 11.0], "optB88-vdW": [-0.42, 0.46, 8.8, 9.4, 9.8], "RPBE": [-0.15, 0.61, 7.1, 8.0, 8.7], "bonds_at_the_saddle": "C–H 1.40 Å", "log10_prefactor": 13.4}, {"step": "Rh(CH3C(O)CHC(CH2)O)* → Rh* + CH3C(O)CHC(CH2)O*", "rev-vdW-DF2": [0.39, 0.71, 5.3, 6.6, 7.6], "r²SCAN+rVV10": [0.37, 0.68, 5.6, 6.9, 7.8], "optB88-vdW": [0.41, 0.71, 5.3, 6.6, 7.6], "RPBE": [0.4, 0.77, 4.7, 6.2, 7.2], "bonds_at_the_saddle": "Rh–O 2.38 Å", "log10_prefactor": 12.9}, {"step": "CH3C(O)CHC(CH2)O* → CH2C(O)CHC(CH2)O* + H*", "times": "3", "rev-vdW-DF2": [-0.4, 0.26, 10.7, 10.9, 11.1], "r²SCAN+rVV10": [-0.52, 0.2, 11.3, 11.4, 11.6], "optB88-vdW": [-0.29, 0.39, 9.3, 9.8, 10.2], "RPBE": [-0.12, 0.52, 7.9, 8.7, 9.2], "bonds_at_the_saddle": "C–H 1.44 Å", "log10_prefactor": 13.2}, {"step": "CH2C(O)CHC(CH2)O* → CH2C(O)CHC(CH)O* + H*", "times": "3", "rev-vdW-DF2": [0.54, 1.13, 3.2, 5.1, 6.4], "r²SCAN+rVV10": [0.63, 1.24, 2.0, 4.1, 5.5], "optB88-vdW": [0.62, 1.2, 2.4, 4.4, 5.8], "RPBE": [0.38, 0.99, 4.7, 6.3, 7.4], "bonds_at_the_saddle": "C–H 1.58 Å", "log10_prefactor": 15.0}, {"step": "CH2C(O)CHC(CH)O* → CH2C(O)CHCO* + CH*", "times": "3", "rev-vdW-DF2": [-0.68, 0.52, 7.8, 8.7, 9.4], "r²SCAN+rVV10": [-0.86, 0.52, 7.8, 8.7, 9.4], "optB88-vdW": [-0.59, 0.6, 7.0, 8.1, 8.8], "RPBE": [-0.45, 0.65, 6.4, 7.6, 8.4], "bonds_at_the_saddle": "C–C 1.82 Å", "log10_prefactor": 13.3}, {"step": "CH2C(O)CHCO* → CH2C(CH)O* + CO*", "times": "3", "rev-vdW-DF2": [-0.26, 0.82, 5.4, 6.9, 7.9], "r²SCAN+rVV10": [-0.28, 0.91, 4.4, 6.1, 7.3], "optB88-vdW": [-0.23, 0.81, 5.5, 7.0, 8.0], "RPBE": [-0.44, 0.6, 7.7, 8.8, 9.6], "bonds_at_the_saddle": "C–C 1.83 Å", "log10_prefactor": 14.1}, {"step": "CH2C(CH)O* → CH2C(C)O* + H*", "times": "3", "rev-vdW-DF2": [-0.1, 0.45, 10.3, 10.9, 11.4], "r²SCAN+rVV10": [-0.17, 0.56, 9.1, 10.0, 10.6], "optB88-vdW": [-0.02, 0.47, 10.1, 10.8, 11.3], "RPBE": [-0.04, 0.23, 12.6, 12.9, 13.1], "bonds_at_the_saddle": "C–H 1.55 Å", "log10_prefactor": 14.9}, {"step": "CH2C(C)O* → CH2CO* + C*", "times": "3", "rev-vdW-DF2": [-0.29, 8.4, 9.3, 10.0], "r²SCAN+rVV10": [-0.39, 0.65, 7.3, 8.5, 9.3], "optB88-vdW": [-0.27, 0.54, 8.5, 9.4, 10.1], "RPBE": [-0.27, 0.39, 10.1, 10.8, 11.2], "bonds_at_the_saddle": "C–C 1.99 Å", "log10_prefactor": 14.2}, {"step": "CH2CO* → CHCO* + H*", "times": "3", "rev-vdW-DF2": [-0.17, 0.5, 9.6, 10.3, 10.8], "r²SCAN+rVV10": [-0.14, 0.56, 8.9, 9.7, 10.3], "optB88-vdW": [-0.12, 9.0, 9.8, 10.4], "RPBE": [-0.26, 0.4, 10.6, 11.2, 11.6], "bonds_at_the_saddle": "C–H 1.54 Å", "log10_prefactor": 14.7}, {"step": "CHCO* → CO* + CH*", "times": "3", "rev-vdW-DF2": [-1.19, 0.24, 11.0, 11.4, 11.7], "r²SCAN+rVV10": [-1.33, 0.2, 11.4, 11.8, 12.0], "optB88-vdW": [-1.13, 0.32, 10.1, 10.7, 11.0], "RPBE": [-1.11, 0.31, 10.2, 10.8, 11.1], "bonds_at_the_saddle": "C–C 1.59 Å", "log10_prefactor": 13.5}, {"step": "CO* → CO(g)", "times": "6", "rev-vdW-DF2": [2.1, 2.1, -5.7, -1.9, 0.7], "r²SCAN+rVV10": [2.3, 2.3, -7.8, -3.7, -0.8], "optB88-vdW": [2.0, 2.0, -4.6, -1.0, 1.5], "RPBE": [1.58, 1.58, -0.2, 2.7, 4.6], "log10_prefactor": 16.6}, {"step": "CH* → C* + H*", "times": "6", "values": "as above"}, {"step": "2 H* → H2*, with no saddle by assumption", "times": "21/2", "note": "Many starts of H2* fell apart as they relaxed on the learned potential PET-MAD, so the simulation lets it split and rejoin with no saddle, beside any path that has one. DFT didn't test that.", "reaction_energy_eV": {"rev-vdW-DF2": 0.57, "r²SCAN+rVV10": 0.62, "optB88-vdW": 0.53, "RPBE": 0.53}}, {"step": "H2* → H2(g)", "times": "21/2", "rev-vdW-DF2": [0.47, 0.47, 9.4, 10.2, 10.7], "r²SCAN+rVV10": [0.65, 0.65, 7.4, 8.6, 9.3], "optB88-vdW": [0.39, 0.39, 10.3, 10.9, 11.3], "RPBE": [0.22, 0.22, 12.0, 12.3, 12.6], "log10_prefactor": 14.3}, {"step": "Rh* → Rh(s)", "values": "as above"}]}, "by_thermodynamics": {"about": "Each reactant's most favourable overall reaction by itself or with the film, whatever its rate, among the calculated solids and this network's gases, by rev-vdW-DF2's free energy at 300 °C.", "Rh(acac)3": {"reaction": "Rh(acac)3(g) → Rh(s) + 27/4 C(s) + 3 CO2(g) + 21/4 CH4(g)", "electronic energy, and free energy at 200, 300 and 400 °C with each gas at 1 bar, in eV": {"rev-vdW-DF2": [-4.12, -9.22, -10.18, -11.11], "r²SCAN+rVV10": [-3.84, -8.94, -9.89, -10.83], "optB88-vdW": [-4.01, -9.11, -10.07, -11.0], "RPBE": [-4.95, -10.05, -11.01, -11.94]}, "agreement": "The functionals agree on the sign at 300 °C, where they differ by up to 1.12 eV, or 11% of its mean size."}, "Si2H6": {"reaction": "4 Rh(s) + Si2H6(g) → 2 Rh2Si(s) + 3 H2(g)", "electronic energy, and free energy at 200, 300 and 400 °C with each gas at 1 bar, in eV": {"rev-vdW-DF2": [-4.72, -5.75, -5.93, -6.13], "r²SCAN+rVV10": [-5.0, -6.02, -6.21, -6.4], "optB88-vdW": [-4.33, -5.35, -5.54, -5.74], "RPBE": [-4.35, -5.38, -5.56, -5.76]}, "agreement": "The functionals agree on the sign at 300 °C, where they differ by up to 0.67 eV, or 12% of its mean size."}}, "decomposition_in_the_gas": {"method": "Single points in Gaussian bases in our DFT code, on PBE0-D3(BJ) structures, for the single steps that a search with the learned potential OrbMol-v2 found likeliest. Saddles have transition-state theory's rates, and bonds that break without one a ceiling, from rejoining at every collision. The rates are for 10 Pa of the vapour in 100 Pa of N2, and are forward ones alone, so less is lost where the products rejoin. Surfaces, chains and routes of several steps aren't counted, and can be far faster. Against 5 measured rates of silanes' and aluminium alkyls' eliminations at high pressure, the rates were off by a mean factor of 18.1 in ωB97M-V, 19.8 in PBE0-D3(BJ) and 86.0 in r²SCAN-D4. As free-energy barriers, in ωB97M-V, 8 differences between them of over 0.2 eV (0.68 on average) were 29% off, and 100% had the right sign. So ωB97M-V missed our pass mark (tenfold, with differences under 50% off and 85% right in sign). No transition metal's rate was checked, nor the slowing at low pressure. These rates aren't in the simulation.", "Rh(acac)3": {"fastest_at_400_°C": "Rh(acac)3 → Rh(acac)2 + acac", "log10 of a ceiling on the calculated channels' forward rate per second at 200, 300 and 400 °C": {"ωB97M-V": [-8.3, -3.0, 0.8], "PBE0-D3(BJ)": [-8.3, -2.9, 0.8], "r²SCAN-D4": [-11.1, -5.8, -1.7], "ωB97M(2)": [-11.8, -5.9, -1.7]}}, "Si2H6": {"fastest_at_400_°C": "Si2H6 → SiH4 + SiH2", "doubts": ["Some of these results are doubtful; see the notes after them."], "log10 of the calculated channels' forward rate per second at 200, 300 and 400 °C": {"ωB97M-V": [-7.6, -3.8, -1.2], "PBE0-D3(BJ)": [-9.8, -5.4, -2.5], "r²SCAN-D4": [-9.9, -5.5, -2.6], "ωB97M(2)": [-8.0, -4.1, -1.5], "CCSD(T)": [-8.0, -4.1, -1.5]}, "notes_on_the_results": {"doubts": ["This molecule is one of the check's. At 327 °C and high pressure, ωB97M-V's rate for single molecules is 25 times too fast."]}}}}, "simulated_growth": {"about": "Simulated every 25 °C. Growth is the metal's atoms a nm² in the last cycle, and counts from 0.15. It's unlimited, as in chemical vapour deposition, if it's over 30 or if a dose of the precursor by itself still deposits over a quarter as much after 200 to 1,900 s of it, on the shared steps, which lack any traps or routes that this cycle's add. That deposit may then still be changing, by tenfold or more. What one reactant deposits otherwise is named at about that share, and etching is a net loss of the metal. Such rates assume an endless supply of gas. Self-limited growth needn't be saturated, since the cycle may clear the residues that stop a reactant by itself. A window is where growth is self-limited, the metal's share of the deposit is within 9 at.% of the film's, the precursor doesn't go on depositing with its residues, and no foreign solid is named. One is named only if it's favoured at the end of every dose (in unlimited growth, of the precursor's), among the elements and the incomplete set of compounds, nearly all binary, that were calculated. The face also has to hold over one atom a nm² of each of its foreign elements, even if only in whole ligands, so a solid may be favoured within a window too. Of several, the one that gains most for each of its atoms is named, though another may be more stable. All four functionals put every checked deposition from a halide, a carbonyl or RuO4 too far uphill, by about half of its enthalpy's mean size, so a lack of growth, or etching, may be false even where they agree.", "doubt": "The precursor's carbon has no sink in the model's main runs, so any that stays shuts the face, and limits the growth by assumption. A lack of deposition by the precursor alone, or a window's upper end, is therefore no sign that it's stable. In the other limit, if its carbon can also become graphite with no barrier, which may be too easy, the precursor alone first goes on depositing at 225 °C in rev-vdW-DF2. Only bare C atoms and chains become graphite, so any other fragments can jam the face, and delay that by over 100 K.", "rev-vdW-DF2": {"outcomes": {"50 to 150 °C": "no growth of Rh, with solid Rh3Si4 favoured", "175 to 650 °C": "no growth of Rh, with solid Si favoured"}, "°C": [100, 150, 200, 250, 300, 350, 400], "Rh in a cycle": [0, 0, 0, 0, 0, 0, 0], "Rh from the precursor alone, with no sink for its carbon": [0, 0, 0, 0, 0, 0, 0], "Rh from the precursor alone, if its residues can form solids, and its carbon graphite, with no barrier": [0, 0, 0.063, 1.3, 15, 120, 770], "C left in broken ligands by its first dose": [8.2, 8.8, 8.0, 7.2, 6.6, 5.9, 5.2], "at_400_°C_where_the_cycles_give_no_growth": {"left_on_each_nm2": {"Si*": 16, "C*": 3.8, "C2*": 1.1}, "most_limiting_step": "The face is still slowly filling with C, of which the doses remove less than they bring."}}, "r²SCAN+rVV10": {"outcomes": {"50 °C": "no growth of Rh, with solid Rh3Si4 favoured", "75 to 650 °C": "no growth of Rh, with solid Si favoured"}, "°C": [100, 150, 200, 250, 300, 350, 400], "Rh in a cycle": [0, 0, 0, 0, 0, 0, 0], "Rh from the precursor alone, with no sink for its carbon": [0, 0.0091, 0, 0, 0, 0, 0], "Rh from the precursor alone, if its residues can form solids, and its carbon graphite, with no barrier": [0, 0.02, 0.038, 0.66, 7.9, 73, 460], "C left in broken ligands by its first dose": [8.3, 8.5, 11, 7.8, 7.9, 7.7, 7.3], "at_400_°C_where_the_cycles_give_no_growth": {"left_on_each_nm2": {"Si*": 16, "C2*": 3.0, "C*": 2.9}, "most_limiting_step": "The face is still slowly filling with C, of which the doses remove less than they bring."}}, "optB88-vdW": {"outcomes": {"50 °C": "no growth of Rh, with solid SiC favoured", "75 to 650 °C": "no growth of Rh, with solid Si favoured"}, "°C": [100, 150, 200, 250, 300, 350, 400], "Rh in a cycle": [0, 0, 0, 0, 0, 0, 0], "Rh from the precursor alone, with no sink for its carbon": [0.005, 0, 0, 0, 0, 0, 0], "Rh from the precursor alone, if its residues can form solids, and its carbon graphite, with no barrier": [0.0052, 0.014, 0.28, 5.0, 55, 430, 2500], "C left in broken ligands by its first dose": [8.8, 9.8, 8.0, 7.5, 7.0, 6.2, 5.3], "at_400_°C_where_the_cycles_give_no_growth": {"left_on_each_nm2": {"Si*": 16, "C*": 3.2, "C2*": 1.7}, "most_limiting_step": "The face is still slowly filling with C, of which the doses remove less than they bring."}}, "RPBE": {"outcomes": {"50 to 650 °C": "no growth of Rh, with solid RhSi favoured"}, "°C": [100, 150, 200, 250, 300, 350, 400], "Rh in a cycle": [0, 0, 0, 0, 0, 0, 0], "Rh from the precursor alone, with no sink for its carbon": [0, 0, 0, 0, 0, 0, 0], "Rh from the precursor alone, if its residues can form solids, and its carbon graphite, with no barrier": [0, 0, 0, 0, 0, 0, 0], "C left in broken ligands by its first dose": [0, 0, 0, 0, 0, 0, 0], "at_400_°C_where_the_cycles_give_no_growth": {"left_on_each_nm2": {"Si*": 16}}}, "rev-vdW-DF2, if every adsorbate crowds every other": {"50 to 150 °C": "no growth of Rh, with solid RhSi favoured", "175 °C": "no growth of Rh, with solid C favoured", "200 to 650 °C": "no growth of Rh, with solid RhSi favoured"}}, "one_simulated_cycle": {"about": "Cycle 100 of rev-vdW-DF2's simulation at 400 °C, on each nm². Only the largest amounts are given.", "doses": [{"dose": "Rh(acac)3", "gases_given_off_less_taken_up": {}, "left_after_its_purge": {"Si*": 16, "C*": 3.8, "C2*": 1.1}}, {"dose": "Si2H6", "gases_given_off_less_taken_up": {}, "left_after_its_purge": {"Si*": 16, "C*": 3.8, "C2*": 1.1}}], "atoms_still_piling_up_in_each_cycle": {"C": 0.0055}}, "simulated_window_up_to_400_°C": {"rev-vdW-DF2": "none", "r²SCAN+rVV10": "none", "optB88-vdW": "none", "RPBE": "none", "agreement": "No functional has one.", "rev-vdW-DF2, if every adsorbate crowds every other": "none"}}